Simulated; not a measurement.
{"formula": "CaTiMo(PO4)3", "space_group": "R3c", "property": "altermagnetism and spin splitting", "method": {"name": "r²SCAN+U (U = 1.4 eV on Ti and 2.7 eV on Mo)", "program": "dft", "known_error": "Its classing of a given order agreed with a second analysis for all 137 antiferromagnets in our tests, and r²SCAN overstated the largest splitting by 40% in the one metal that we set against photoemission (Yang et al., arXiv:2405.12575)."}, "notes": ["In the calculated order, spins are opposed in all of the Mo–Mo pairs at 6.21 Å and in none at 8.70 Å. The real crystal's pattern can be another.", "The remaining notes are on the crystal's structure and ground state.", "The gap in r²SCAN+U may be too narrow, but a U on Mo or W can also open a gap in a crystal that is really a metal.", "r²SCAN+U can choose the wrong magnetic order, or give one to a crystal that really has none."], "values": {"is_altermagnet": true, "largest_spin_moment_within_a_sphere_μB": 1.66, "wave_type": "g", "mean_splitting_in_the_top_1_eV_of_filled_states_eV": 0.001, "mean_splitting_in_the_bottom_1_eV_of_empty_states_eV": 0.002, "largest_splitting_in_those_filled_states_eV": 0.009, "is_clearly_below_other_sorts_of_order": true, "best_other_order_less_best_altermagnet_meV_per_magnetic_atom": 1.2}, "structure": {"cell": {"a": 8.699, "c": 21.912}, "sites": [["Ca", "6a", 0, 0, -0.0012], ["Ti", "6a", 0, 0, 0.1483], ["Mo", "6a", 0, 0, 0.3562], ["P", "18b", 0.0093, 0.2969, 0.2509], ["O", "18b", 0.0079, 0.1904, 0.9176], ["O", "18b", 0.0149, 0.1945, 0.1933], ["O", "18b", 0.1329, 0.4643, 0.9755], ["O", "18b", 0.1812, 0.4801, 0.2496]], "relaxed_in": "r²SCAN+U (U = 1.4 eV on Ti and 2.7 eV on Mo)", "starting_structure": "a calculated one from the Materials Project"}, "ground_state": {"method": "r²SCAN+U", "program": "dft", "energy_above_hull_meV_per_atom": 13, "magnetic_order": "antiferromagnetic"}, "notes_on_the_results": {"notes": ["It is an altermagnet, of g-wave type. No translation or inversion takes one spin's atoms to the other's, but a glide reflection does. So the two spins' bands are split, with a sign that changes across four surfaces through Γ. Of the orders that were searched, the best that isn't an altermagnet lies 1.2 meV per Mo higher. That compares the best order of each sort on the structure and k-points of the search's rougher runs, and so leaves out what each gains by relaxing. An order that alternates from cell to cell is no altermagnet. For each of the 3 distinct ways to double the cell, the one that is most like this order was also run, with no atom moved from this order's own relaxed structure. The lowest of those, which alternates across the (012) planes, lies 1.2 meV per Mo higher. The energy that is given for the best other order counts the lowest of the doubled cells too.", "The splittings leave out spin–orbit coupling, and are between each band and the same band of the other spin at its k-point. A mean splitting is over a mesh of 251 k-points that is skewed to keep off the planes where symmetry allows no splitting. The largest splitting found in the top 1 eV of the filled states is 0.009 eV, between −0.02 and −0.01 eV from the valence top, at a point near k = (0.13, 0.27, 0.67). Bands are paired in order of energy, which understates a splitting where they cross. Here k is in the reciprocal axes of the conventional cell."]}, "run_times": {"this_property": ["r²SCAN+U single point with band energies (36 atoms, 108 k-points, bands at 125 k-points, spin-polarised): 2.2 min on 16 vCPUs (AMD EPYC).", "r²SCAN+U single point, 4 runs (spin-polarised): from 26 s (36 atoms, 4×4×4 k-mesh) to 94 s (72 atoms, 32 k-points) on 16 vCPUs (AMD EPYC), summing to 4.0 min.", "Together these used 99 vCPU-minutes."]}}